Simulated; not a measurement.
{"formula": "La5Ru2Sn", "space_group": "I4/mcm", "property": "surface energy and work function", "of": {"face": "(1 0 1)", "terminations": ["La, with La at 0.22 Å and Ru at 1.04 Å beneath it as cut", "La, with Ru at 0.82 Å beneath it as cut"]}, "method": {"name": "r²SCAN on a slab", "program": "dft", "known_error": "In our r²SCAN tests, work functions were 0.2 eV too low on average and up to 0.7 (37 faces of 16 crystals), and five elements' mean surface energies within 21% of measurement; compounds' are untested."}, "notes": ["The surface stress is rough: in our test on one face of a metal, it went from 0.8 to 1.9 N/m with the mesh and the thickness.", "The cut breaks 12.1 La–La (3.54 to 3.96 Å), 9.1 La–Ru (3.07 to 3.12 Å), 7.6 La–Sn (3.46 to 3.58 Å) and 1.5 Ru–Ru (3.39 Å) bonds per nm², for the two new faces together.", "The slab's two sides differ, so its energy and stress are their means, and any pair of numbers is in the order of the terminations.", "The slab is bare and stoichiometric. A learned potential (PET-OMat) chose its cut and starting positions, from which r²SCAN relaxed it, with its middle held. A reconstruction may have been missed, and no other thickness was tried.", "The values leave out spin–orbit coupling."], "caution": "Some of these results are doubtful; see the notes after them.", "structure": {"cell": {"a": 8.04, "c": 14.301}, "sites": [["La", "4c", 0, 0, 0], ["La", "16l", 0.162, 0.662, 0.1305], ["Ru", "8h", 0.3509, 0.8509, 0], ["Sn", "4a", 0, 0, 0.25]], "relaxed_in": "r²SCAN", "starting_structure": "a calculated one from the Alexandria database", "slab": {"atoms": 32, "thickness_A": 14.0, "surface_cell": {"a": 8.04, "b": 9.13, "gamma": 116.1}}}, "values": {"mean_surface_energy_J_per_m2": 0.74, "work_function_eV": [2.3, 2.58], "mean_tensile_surface_stress_averaged_over_directions_N_per_m": 0.6, "outer_atoms_move_out_from_slab_middle_A": [{"La": -0.01}, {"La": -0.06}]}, "ground_state": {"method": "r²SCAN", "program": "dft", "energy_above_hull_meV_per_atom": 30, "magnetic_order": "none"}, "notes_on_the_results": {"notes": ["Relaxing forms new La–Ru bonds of 2.33 Å in place of severed ones.", "It moves La atoms by up to 1.5 Å, so the values are of a face that has rearranged, and may no longer end as it was cut.", "Another cut of this face, which the learned potential puts about as low or lower, wasn't calculated to the end or failed a check."]}, "run_times": {"this_property": ["The learned potential PET-OMat, first guess at the structure, which DFT may not use (16 atoms): 10 s on 4 vCPUs (AMD EPYC).", "The learned potential PET-OMat, screening and relaxations of candidate slabs, 3 runs (at most 112 atoms): from 78 s (1 face) to 6.2 min (13 faces) on 16 vCPUs (AMD EPYC), summing to 9.2 min.", "r²SCAN relaxation in a fixed cell, 7 runs (cell with vacuum): from 40 s (32 atoms, 16 k-points, 8 steps) to 8.3 min (64 atoms, 12 k-points, 10 steps) on 16 vCPUs, summing to 18 min.", "r²SCAN single point, 11 runs: from 23 s (32 atoms, 49 k-points, cell with vacuum) to 4.2 min (32 atoms, 240 k-points) on 16 vCPUs, summing to 19 min.", "Together these used 12 vCPU-hours.", "These runs were for 7 cuts of its faces together."]}}